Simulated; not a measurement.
{"series": "Mo(C6H6)2* (C6H6 is benzene, C6H6), on the clean faces of conductors", "what_changes": "the face", "about": "These values are gathered from the members' own records, and the series may have further members that aren't given here. A pair of members is compared in the methods that have both. The methods disagree on it if two put it in opposite orders, each by more than any stated margin, and it's otherwise too close to tell if one is within that margin. Signs are counted likewise. A percentage is null where the mean size is within the margin. Agreement between methods doesn't show that they're right.", "quantities": [{"quantity": "the energy of Mo(C6H6)2(g) → Mo(C6H6)2*, in eV", "methods_and_checks": ["Plane-wave PAW DFT. rev-vdW-DF2 made the structures and vibrations, from starts that learned potentials proposed, and r²SCAN+rVV10, optB88-vdW and RPBE are single points on those structures. optB88-vdW is close kin to rev-vdW-DF2, so their agreement shows little, and RPBE has no dispersion, so it binds large fragments too weakly. A star marks what is adsorbed. Each fragment is alone in its cell on a clean face, where a film that grows is crowded and rough. Energies are electronic, with no zero-point energy unless they say so. Against 9 binding energies of H, O and small molecules on Ru, Rh and Ir, derived from measurements, the mean absolute error was 0.33 eV (29% of the mean size) in rev-vdW-DF2, 0.49 (43%) in r²SCAN+rVV10, 0.33 (29%) in optB88-vdW and 0.29 (25%) in RPBE. In rev-vdW-DF2, all of them were too strong. RPBE's error is mostly that of NH₃ and two alkanes, which it binds too weakly or not at all. In rev-vdW-DF2, 7 differences between them of over 0.2 eV (0.61 on average) were 25% off, and 100% had the right sign. So rev-vdW-DF2 missed our pass mark (0.2 eV and 25%, with differences under 50% off and 85% right in sign). Trends between faces are barely tested. No measured case had a halogen, a precursor or a large ligand, or was on Mo or a compound. In all 26 whole reactions that were checked against tabulated enthalpies (of metal halides, carbonyls and RuO₄), all four methods put the way from the gaseous precursor to the film too far uphill, by a mean 1.6 to 1.9 eV a molecule (47% to 57% of the mean size). Their spread doesn't show this error, and how it's shared among the steps is unknown."], "members": [{"member": "Mo(110)", "rev-vdW-DF2": -2.0, "r²SCAN+rVV10": -2.25, "optB88-vdW": -1.86, "RPBE": -0.15}, {"member": "Mo(111)", "rev-vdW-DF2": -1.42, "r²SCAN+rVV10": -1.73, "optB88-vdW": -1.37, "RPBE": 0.3}, {"member": "Mo(321)", "note": "It has a ring that lies on the slab, and holds its Mo by only one carbon, so it's well on the way to splitting.", "rev-vdW-DF2": -5.3, "r²SCAN+rVV10": -5.86, "optB88-vdW": -5.04, "RPBE": -2.62}, {"member": "Mo₃Si(110)", "rev-vdW-DF2": -0.96, "r²SCAN+rVV10": -1.09, "optB88-vdW": -1.08, "RPBE": -0.01}, {"member": "Mo₅Si₃(110)", "rev-vdW-DF2": -1.07, "r²SCAN+rVV10": -1.21, "optB88-vdW": -1.2, "RPBE": -0.16}, {"member": "hexagonal MoSi₂(10-11)", "rev-vdW-DF2": -1.21, "r²SCAN+rVV10": -1.37, "optB88-vdW": -1.34, "RPBE": -0.21}, {"member": "tetragonal MoSi₂(110)", "rev-vdW-DF2": -0.92, "r²SCAN+rVV10": -0.98, "optB88-vdW": -0.99, "RPBE": 0.3}, {"member": "tetragonal MoSi₂(112)", "rev-vdW-DF2": -1.04, "r²SCAN+rVV10": -1.11, "optB88-vdW": -1.15, "RPBE": 0.18}, {"member": "β-Mo₂N(001)", "rev-vdW-DF2": -1.68, "r²SCAN+rVV10": -1.9, "optB88-vdW": -1.62, "RPBE": 0.29}], "agreement": {"margin": 0.05, "all methods but RPBE": {"on_each_member's_sign": {"agree": 9, "disagree": 0}, "on_each_pair's_order": {"agree": 32, "disagree": 0, "too_close_to_tell": 4}}, "all methods": {"on_each_member's_sign": {"agree": 4, "disagree": 4, "too_close_to_tell": 1}, "on_each_pair's_order": {"agree": 19, "disagree": 10, "too_close_to_tell": 7}}, "r²SCAN+rVV10 against rev-vdW-DF2": {"on_each_member's_sign": {"agree": 9, "disagree": 0}, "on_each_pair's_order": {"agree": 33, "disagree": 0, "too_close_to_tell": 3}, "mean_difference": -0.211, "mean_absolute_difference_as_percent_of_the_mean_size": 12.2, "mean_absolute_difference_in_changes_between_members_as_percent_of_their_mean_size": 13.7}, "optB88-vdW against rev-vdW-DF2": {"on_each_member's_sign": {"agree": 9, "disagree": 0}, "on_each_pair's_order": {"agree": 33, "disagree": 0, "too_close_to_tell": 3}, "mean_difference": -0.00556, "mean_absolute_difference_as_percent_of_the_mean_size": 6.9, "mean_absolute_difference_in_changes_between_members_as_percent_of_their_mean_size": 13.0}, "RPBE against rev-vdW-DF2": {"on_each_member's_sign": {"agree": 4, "disagree": 4, "too_close_to_tell": 1}, "on_each_pair's_order": {"agree": 19, "disagree": 10, "too_close_to_tell": 7}, "mean_difference": 1.5, "mean_absolute_difference_as_percent_of_the_mean_size": 86.7, "mean_absolute_difference_in_changes_between_members_as_percent_of_their_mean_size": 55.4}}}]}